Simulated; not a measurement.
{"formula": "MnPtI6", "space_group": "P-31m", "property": "band gap", "method": {"name": "HSE06, without phonons or spin–orbit coupling, but for the values that name the coupling", "program": "dft", "known_error": "In our tests on 44 magnetic insulators of 3d metals, HSE06 missed the measured gap, mostly an edge of absorption, by 0.7 eV on average, and was usually too wide."}, "notes": ["Whether the gap is direct is judged in the zone of the magnetic cell, which is twice as large as the crystal's primitive cell and folds its bands.", "That is with the moments along c, and is only an estimate, since a magnet's band edges may be other states in the two methods.", "The remaining notes are on the crystal's structure and ground state.", "r²SCAN+U+rVV10 can choose the wrong magnetic order, or give one to a crystal that really has none."], "caution": "The crystal's structure or ground state is in some doubt; see the notes after the results.", "structure": {"cell": {"a": 6.979, "c": 6.906}, "sites": [["Mn", "1a", 0, 0, 0], ["Pt", "1b", 0, 0, 0.5], ["I", "6k", 0.3135, 0, 0.2709]], "relaxed_in": "r²SCAN+U+rVV10 (U = 1.7 eV on Mn)", "starting_structure": "a calculated one from the Alexandria database"}, "values": {"band_gap_eV": 1.55, "gap_type": "indirect", "least_direct_gap_eV": 1.69, "band_gap_with_spin_orbit_eV": 1.27, "sizes_of_the_largest_moments_within_atomic_spheres_μB": {"Mn": 4.58}}, "ground_state": {"method": "r²SCAN+U+rVV10", "program": "dft", "energy_above_hull_meV_per_atom": 36, "band_gap_eV": 1.0, "band_gap_with_spin_orbit_eV": 0.73, "magnetic_order": "antiferromagnetic"}, "notes_on_the_results": {"notes": ["The gap with spin–orbit coupling is HSE06's, less the 0.28 eV that the coupling takes from the gap in r²SCAN+U+rVV10 on this structure.", "The remaining notes are on the crystal's structure and ground state.", "The ground state's band edges weren't searched for again with spin–orbit coupling, so its gap with that may be too wide."]}, "run_times": {"this_property": ["HSE06 single point with band energies (16 atoms, 18 k-points, bands at 3 k-points, spin-polarised): 74 s on 32 vCPUs (Intel Xeon)."]}}